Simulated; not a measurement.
{"formula": "CuZn2GaTe4", "space_group": "I-42m", "property": "Seebeck coefficient against doping and temperature", "of": {"carriers": "electrons"}, "method": {"name": "Boltzmann equation at a constant relaxation time, on HSE06's bands with spin–orbit coupling, as our own script fitted them to its levels and r²SCAN's", "program": "The DFT code and BoltzTraP2 26.3.1"}, "notes": ["BoltzTraP2 interpolated the bands from 180 k-points that symmetry leaves distinct, and misses further points near the edges by about 1 meV.", "Each mass is that of one parabolic band with as many electrons and the same conductivity or Seebeck coefficient.", "The values without an axis are for grains of all orientations side by side.", "While one sign of carrier conducts, the coefficient depends on how the relaxation time changes with energy, and not on its length. The second set of values has scattering in proportion to the density of states, which in doped crystals missed measurements by more, nearly always falling short, and sometimes had the wrong sign.", "Doping only moves the Fermi level in the static crystal's bands, which is crude at 10²¹ per cm³. Phonon drag and polarons are left out, and whether the crystal can be so doped or so heated isn't calculated.", "The remaining notes are on the crystal's structure and ground state.", "r²SCAN+rVV10 puts Cu's and Ag's filled d levels too high, so such a compound's gap is typically 0.6 to 1.1 eV too narrow, and can close.", "With spin–orbit coupling a gap in r²SCAN+rVV10 is usually too narrow, so it needn't be nearer the real one than the gap without."], "caution": "Some of these results are doubtful; see the notes after them.", "structure": {"cell": {"a": 6.041, "c": 12.051}, "sites": [["Cu", "2a", 0, 0, 0], ["Zn", "4d", 0, 0.5, 0.25], ["Ga", "2b", 0, 0, 0.5], ["Te", "8i", 0.245, 0.245, 0.1228]], "relaxed_in": "r²SCAN+rVV10", "starting_structure": "a calculated one from the Materials Project"}, "values": {"net_doping_per_cm3": [1e+18, 1e+19, 1e+20, 1e+21], "seebeck_coefficient_microvolt_per_K": {"300 K": [-399, -210, -77, -33], "600 K": [-508, -314, -150, -64], "900 K": [-586, -390, -211, -89]}, "seebeck_coefficient_with_scattering_by_density_of_states_microvolt_per_K": {"300 K": [-341, -155, -26, 14], "600 K": [-431, -236, -67, 15], "900 K": [-492, -295, -112, 3]}, "seebeck_coefficient_by_axis_microvolt_per_K": {"a": {"300 K": [-401, -212, -79, -37], "600 K": [-512, -318, -154, -70], "900 K": [-592, -396, -217, -96]}, "c": {"300 K": [-395, -206, -72, -18], "600 K": [-498, -304, -138, -39], "900 K": [-568, -372, -191, -61]}}, "conductivity_over_relaxation_time_1e18_per_ohm_m_s": {"300 K": [0.11, 1.1, 9.3, 49], "600 K": [0.096, 0.95, 8.3, 46], "900 K": [0.078, 0.77, 6.9, 42]}, "conductivity_over_relaxation_time_by_axis_1e18_per_ohm_m_s": {"a": {"300 K": [0.12, 1.2, 10, 59], "600 K": [0.11, 1.0, 9.2, 55], "900 K": [0.087, 0.86, 7.8, 51]}, "c": {"300 K": [0.098, 0.94, 7.4, 30], "600 K": [0.078, 0.77, 6.4, 28], "900 K": [0.059, 0.58, 5.1, 24]}}, "undoped_seebeck_coefficient_microvolt_per_K": {"900 K": -174}, "undoped_seebeck_coefficient_with_scattering_by_density_of_states_microvolt_per_K": {"900 K": -275}, "undoped_seebeck_coefficient_by_axis_microvolt_per_K": {"a": {"900 K": -232}, "c": {"900 K": -29}}, "undoped_conductivity_over_relaxation_time_1e18_per_ohm_m_s": {"900 K": 0.00048}, "undoped_conductivity_over_relaxation_time_by_axis_1e18_per_ohm_m_s": {"a": {"900 K": 0.00051}, "c": {"900 K": 0.00041}}, "undoped_carriers_of_each_sign_per_cm3": {"900 K": 3600000000000000.0}, "fermi_level_above_the_conduction_band_bottom_eV": {"300 K": [-0.05, 0.01, 0.14, 0.38], "600 K": [-0.17, -0.05, 0.11, 0.36], "900 K": [-0.33, -0.15, 0.06, 0.33]}, "conductivity_mass_in_electron_masses": {"300 K": [0.25, 0.25, 0.3, 0.57], "600 K": [0.29, 0.3, 0.34, 0.61], "900 K": [0.36, 0.37, 0.41, 0.67]}, "seebeck_mass_in_electron_masses": {"300 K": [0.48, 0.49, 0.58, 1.1], "600 K": [0.56, 0.57, 0.66, 1.1], "900 K": [0.68, 0.69, 0.76, 1.1]}, "highest_power_factor_over_relaxation_time_1e10_W_per_m_K2_s": {"300 K": 5.9, "600 K": 21, "900 K": 38}, "doping_at_that_power_factor_per_cm3": {"300 K": 3e+20, "600 K": 4e+20, "900 K": 4e+20}, "seebeck_coefficient_at_that_power_factor_microvolt_per_K": {"300 K": -50, "600 K": -91, "900 K": -127}, "with_a_coefficient_of_at_least_100_microvolt_per_K": {"highest_power_factor_over_relaxation_time_1e10_W_per_m_K2_s": {"300 K": 5.7, "600 K": 21}, "doping_at_that_power_factor_per_cm3": {"300 K": 4e+19, "600 K": 3e+20}, "seebeck_coefficient_at_that_power_factor_microvolt_per_K": {"300 K": -122, "600 K": -101}}, "gap_of_these_bands_eV": 1.54}, "ground_state": {"method": "r²SCAN+rVV10", "program": "dft", "energy_above_hull_meV_per_atom": 5, "magnetic_order": "none"}, "notes_on_the_results": {"notes": ["The bands are r²SCAN's, corrected by a fit to HSE06's own levels at 36 k-points. Near the edges the fit misses a point that is left out of it by about 4 meV, on average.", "The bands have a gap of 1.54 eV, against a gap of 1.00 eV in r²SCAN with spin–orbit coupling.", "Within 0.3 eV of their bottom, the conduction bands have minima at the zone-boundary point k = (0.5, 0.5, 0) (2 valleys), at Γ (one valley) and at the zone-boundary point k = (0, 0, 1) (one valley, 0.19 eV higher). Here k is in the reciprocal axes of the conventional cell. Valleys with a barrier of under 15 meV between them count as one.", "The undoped values hang on the gap, and the coefficient above all on the assumption that electrons and holes have the same relaxation time. At 900 K they hold only for a perfect crystal, since a real one's defects can outnumber so few carriers. At 300 and 600 K the gap is too wide for the sums to give them.", "The highest power factor is sought among the dopings of 10¹⁷ to 10²¹ per cm³ that give the coefficient the carriers' own sign, and leave the Fermi level within 0.5 eV of the gap. At 300 and 600 K its coefficient is under 100 μV/K in size, so the carriers' own conduction of heat would leave a poor thermoelectric."], "on_the_method": {"known_error": "In our only tests with gaps over 1 eV in r²SCAN, on three oxides and TiCoSb, whose gaps reach 2.2 eV, it fell short of all 14 measured coefficients, typically by a third."}}, "run_times": {"this_property": ["r²SCAN single point, 2 runs (8 atoms): 11 s (75 k-points) and 18 s (200 k-points) on 4 vCPUs (AMD EPYC).", "r²SCAN single point with band energies, 2 runs (8 atoms, 75 k-points): 15 s (bands at 17 k-points) and 20 s (bands at 49 k-points) on 4 vCPUs (AMD EPYC).", "r²SCAN+SOC single point with band energies, 4 runs (8 atoms, 75 k-points): from 21 s (bands at 32 k-points) to 44 s (bands at 91 k-points) on 16 vCPUs (AMD EPYC), summing to 2.0 min.", "r²SCAN+SOC single point with band energies, 2 runs (8 atoms, 75 k-points): 33 s (bands at 4 k-points) and 36 s (bands at 5 k-points) on 4 vCPUs (AMD EPYC).", "Gaussian-process model of a hybrid's correction to the bands, 3 runs: 1 to 2 s each on 4 vCPUs, summing to 4 s.", "HSE06+SOC single point with band energies, 2 runs (8 atoms, 16 k-points, light settings): 3.5 min (bands at 13 k-points) and 4.2 min (bands at 18 k-points) on 16 vCPUs (AMD EPYC).", "BoltzTraP2, band interpolation and Boltzmann transport (8 atoms, 16 bands, 180 irreducible k-points): 10 s on 4 vCPUs (Intel Xeon).", "BoltzTraP2, band interpolation and search for valleys (8 atoms, 16 bands, 180 irreducible k-points): 8 s on 4 vCPUs (Intel Xeon).", "Together these used 2.8 vCPU-hours."]}}